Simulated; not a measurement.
{"formula": "Na3Er3ThTe8", "space_group": "R-3m", "property": "effective masses", "method": {"name": "r²SCAN+rVV10 without spin–orbit coupling or phonons, as the bare bands' conductivity masses, averaged over each edge's carriers at 300 K", "program": "Our DFT code and BoltzTraP2 26.3.1", "known_error": "We have no test on the bands of thorium, whose masses depend strongly on the functional."}, "notes": ["A carrier's mass is the harmonic mean over directions.", "The distance to the next band is the least at one k-point, among the states within 0.1 eV of the edge.", "Real 4f levels, which are left out, can lie within the gap, and then take the place of a band edge.", "Spin–orbit coupling splits a degenerate valence top, and can make the holes' density-of-states mass lighter.", "In reality an actinide's 5f bands are much changed by spin–orbit coupling and by correlation, which are left out, so the figures for any edge that is made of them are only a rough guide.", "The remaining notes are on the crystal's structure and ground state.", "Er is calculated as trivalent, with its 4f electrons held in the core, so their moment and levels are left out. Its PAW file is pslibrary's, regenerated with an added f projector that was set by agreement with VASP.", "The gap in r²SCAN+rVV10 is typically 20 to 30% too narrow, by our tests.", "With spin–orbit coupling a gap in r²SCAN+rVV10 is usually too narrow, so it needn't be nearer the real one than the gap without.", "The ground state's values with spin–orbit coupling are our DFT code's without it, plus the changes that VASP finds in r²SCAN, since our DFT code can't add it with our PAW files that hold 4f electrons in the core."], "caution": "The crystal's structure or ground state is in some doubt; see the notes after the results.", "structure": {"cell": {"a": 8.749, "c": 22.19}, "sites": [["Na", "9d", 0.5, 0, 0.5], ["Er", "9e", 0.5, 0, 0], ["Th", "3a", 0, 0, 0], ["Te", "6c", 0, 0, 0.2556], ["Te", "18h", 0.1618, 0.8382, 0.5873]], "relaxed_in": "r²SCAN+rVV10", "starting_structure": "a calculated one from the Alexandria database"}, "values": {"electron_mass_mₑ": 0.51, "electron_masses_by_direction_mₑ": {"in the ab plane": 0.45, "along c": 0.72}, "electron_density_of_states_mass_mₑ": 1.4, "effective_density_of_conduction_states_at_300_K_per_cm3": 4.1e+19, "conduction_bottom_at": "Γ", "distance_to_the_next_conduction_band_eV": 0.0, "hole_mass_mₑ": 0.64, "hole_masses_by_direction_mₑ": {"in the ab plane": 0.45, "along c": 3.3}, "hole_density_of_states_mass_mₑ": 1.4, "effective_density_of_valence_states_at_300_K_per_cm3": 4e+19, "valence_top_at": "Γ", "distance_to_the_next_valence_band_eV": 0.0}, "ground_state": {"method": "r²SCAN+rVV10", "program": "our DFT code", "energy_above_hull_meV_per_atom": 19, "magnetic_order_without_4f_moments": "none"}, "notes_on_the_results": {"notes": ["Three bands meet at the conduction bottom, to within 5 meV.", "Two bands meet at the valence top, to within 5 meV.", "The remaining notes are on the crystal's structure and ground state.", "The ground state's band edges weren't searched for again with spin–orbit coupling, so its gap with that may be too wide."]}, "run_times": {"this_property": ["Our DFT code, r²SCAN+rVV10 single point with band energies, 6 runs (15 atoms, 25 k-points): from 9 s (bands at 19 k-points) to 27 s (bands at 320 k-points) on 16 vCPUs (AMD EPYC), summing to 1.9 min.", "BoltzTraP2, band interpolation and Boltzmann transport (15 atoms, 6 bands, 617 irreducible k-points): 8 s on 4 vCPUs (AMD EPYC).", "Together these used 30 vCPU-minutes."]}}